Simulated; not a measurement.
{"formula": "HfO2", "space_group": "P2_1/c", "property": "refractive index and optical absorption", "method": {"name": "r²SCAN by independent particles, moved to HSE06's gap, without excitons, local fields, phonons or spin–orbit coupling", "program": "dft", "known_error": "In our tests on 54 crystals with direct gaps over 1.2 eV, it missed the refractive index measured below the gap by 3% on average, while Abbe numbers were about a quarter too high, and absorption near the edge was often only half the measured."}, "notes": ["Coordinates of k are in the reciprocal axes of the conventional cell.", "The remaining notes are on the crystal's structure and ground state.", "The gap in r²SCAN is typically 20 to 30% too narrow, by our tests."], "structure": {"cell": {"a": 5.114, "b": 5.181, "c": 5.296, "beta": 99.49}, "sites": [["Hf", "4e", 0.2238, 0.0419, 0.2919], ["O", "4e", 0.0521, 0.7424, 0.5214], ["O", "4e", 0.4302, 0.1665, 0.6558]], "relaxed_in": "r²SCAN", "starting_structure": "a measured one from the Crystallography Open Database"}, "values": {"refractive_index_at_long_wavelengths": 2.06, "electronic_permittivity": 4.26, "refractive_index_at_589_nm": 2.1, "refractive_index_at_589_nm_by_polarisation": {"at 9° from c": 2.05, "along b": 2.11, "nearly perpendicular to the bc plane": 2.12}, "birefringence_at_long_wavelengths": 0.07, "birefringence_at_589_nm": 0.074, "abbe_number": 49, "onset_of_direct_absorption_at_1_per_μm_eV": 5.78, "onset_above_band_gap_eV": 0.09, "onset_of_direct_absorption_at_10_per_μm_eV": 6.55, "direct_absorption_at_589_nm_per_μm": 0, "efficiency_of_an_ideal_solar_cell_0.5_μm_thick_by_direct_absorption_percent": 0.0}, "measured": ["Measured on HfO2 (phase not stated): electronic permittivity 4 (refractive index squared).", "Measured on HfO2 (monoclinic, P21/c): refractive index 1.88 (film, at 630 nm, sputtered 120 min, 410 nm thick, spectrophotometry).", "Measured on HfO2 (monoclinic, P21/c): refractive index 2.01 (film, at 550 nm, spectroscopic ellipsometry)."], "ground_state": {"method": "r²SCAN", "program": "dft", "energy_above_hull_meV_per_atom": 0, "magnetic_order": "none"}, "notes_on_the_results": {"notes": ["Every transition is moved up by 1.10 eV, which makes the least direct gap 5.76 eV, as in HSE06. The band gap in HSE06 is 5.68 eV, and without phonons nothing is absorbed between the two.", "The transition across r²SCAN's least direct gap, at a point near k = (0.45, 0, 0.13), is weak: its Kane energy 2|p|²/m is 0.54 eV, as a mean over polarisations. The first transition at that point whose mean Kane energy is 1 eV or more lies 1.51 eV higher.", "Some polarisation reaches 1 per μm at 5.76 eV, and at 6.37 eV all of them do, a spread of 0.61 eV.", "Up to 13 eV, the mean ε₂, smoothed, has a peak of 7.3 at 11.5 eV.", "The onsets share the error of HSE06's gap. In our tests on crystals other than halides to which it gave 4 to 6 eV, HSE06 missed 14 measured band gaps by 0.4 eV on average, nearly always too narrow, and 28 edges of absorption by as much, either way."]}, "run_times": {"this_property": ["HSE06 single point with band energies (12 atoms, 40 k-points, bands at 3 k-points): 51 s on 16 vCPUs (AMD EPYC).", "r²SCAN single point with independent-particle optics, 2 runs (12 atoms, 126 k-points): 15 s (1 k-point for the optics, 42 empty bands) and 12 min (53 empty bands) on 4 vCPUs (Intel Xeon).", "Together these used 61 vCPU-minutes."]}}